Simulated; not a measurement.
{"series": "Nb vacancy at the dislocations of Nb", "what_changes": "the dislocation", "about": "These values are gathered from the members' own records, and the series may have further members that aren't given here. A pair of members is compared in the methods that have both. The methods disagree on it if two put it in opposite orders, each by more than any stated margin, and it's otherwise too close to tell if one is within that margin. Signs are counted likewise. A percentage is null where the mean size is within the margin. Agreement between methods doesn't show that they're right.", "quantities": [{"quantity": "the binding energy at the best place found, in eV (positive for attraction)", "methods_and_checks": ["Plane-wave PAW DFT, on periodic arrays of dislocations 1 to 4 nm apart. PBEsol relaxed the structures, or RPBE those of Fe, Co and Ni, and the other methods are single points. This kind of calculation narrowly missed its check against measurements. r²SCAN gave 9 of 13 bindings within a factor of 1.5 (median error 18%), while H in Al, N in Fe, O in Ta and Ag in Al were 36 to 70% too weak. Differences between like cases had 13 of 16 signs right, but a median error of 53%, where 50% was allowed. That covers only the hosts Al, Fe, Ni, Cu, Ag, Ta and W."], "members": [{"member": "1/2⟨111⟩ edge dislocation", "PBEsol": 1.74, "r²SCAN": 1.75, "RPBE": 1.62}, {"member": "1/2⟨111⟩ screw dislocation", "PBEsol": 0.56, "r²SCAN": 0.54, "RPBE": 0.51}, {"member": "1/2⟨111⟩ 71° mixed dislocation"}]}]}